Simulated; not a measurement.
{"formula": "Na2U2ZrS6", "space_group": "C2/m", "property": "band gap", "method": {"name": "HSE06, without phonons or spin–orbit coupling", "program": "dft", "known_error": "We have no test on such magnets, and in our tests on four magnetic dioxides of actinides HSE06 missed the measured gap by 0.3 eV on average."}, "notes": ["The least direct gap is taken within one spin.", "HSE06 with spin–orbit coupling isn't set up here for magnets.", "Spin–orbit coupling, which is left out, splits a partly filled f shell, and may change this gap markedly.", "Coordinates of k are in the reciprocal axes of the conventional cell.", "The remaining notes are on the crystal's structure and ground state.", "A partly filled 5f shell has several states in r²SCAN, and a calculation can end in one that is up to 0.1 eV per atom above the lowest, with another gap and another ranking of the magnetic orders.", "The ground state's moments on uranium are the spins alone, without the orbital moments that spin–orbit coupling brings. The real moments on uranium, and their order, may be quite different, or they may vanish.", "r²SCAN puts the filled 5f levels of uranium too high and the empty ones too low, which can close a gap, and then makes its magnetic order unreliable.", "r²SCAN can give a metal moments that are too large, or that the real one lacks, and can choose the wrong order."], "caution": "The crystal's structure or ground state is in some doubt; see the notes after the results.", "structure": {"cell": {"a": 6.88, "b": 11.745, "c": 7.065, "beta": 108.55}, "sites": [["Na", "4g", 0, 0.1678, 0], ["U", "4h", 0, 0.3353, 0.5], ["Zr", "2c", 0, 0, 0.5], ["S", "4i", 0.2353, 0, 0.2757], ["S", "8j", 0.2306, 0.1596, 0.7232]], "relaxed_in": "r²SCAN", "starting_structure": "a calculated one from the Alexandria database"}, "values": {"band_gap_eV": 0.21, "gap_type": "indirect", "valence_top_at": "Γ", "conduction_bottom_at": "zone-boundary point k = (0, 1, 0)", "least_direct_gap_eV": 0.33, "least_direct_gap_at": "zone-boundary point k = (0, 1, 0)", "band_gap_with_spin_orbit_eV": null}, "ground_state": {"method": "r²SCAN", "program": "dft", "energy_above_hull_meV_per_atom": 43, "band_gap_eV": 0.0, "band_gap_with_spin_orbit_eV": 0.0, "magnetic_order": "ferromagnetic", "kind_of_order_is_decided_in_this_method": false}, "notes_on_the_results": {"notes": ["Both edges belong to the majority spin.", "The remaining notes are on the crystal's structure and ground state.", "The magnetic order is undecided, since an order that lay near or below parallel spins in rougher runs has no final run on this structure.", "The ground state's bands, in r²SCAN, touch or overlap only slightly, and that functional can close a real gap."]}, "run_times": {"this_property": ["HSE06 single point with band energies, 3 runs (11 atoms, 4×4×4 k-mesh, spin-polarised): from 3.6 min to 31 min (both of those: bands at 3 k-points) on 32 vCPUs, summing to 66 min.", "PBEsol+U single point, 2 runs (11 atoms, 12 k-points, spin-polarised): 20 s to 3.6 min each on 4 vCPUs (Intel Xeon).", "PBEsol+U search for the lowest filling of the orbitals (11 atoms, 12 k-points, spin-polarised, light settings): 2.4 min on 4 vCPUs (Intel Xeon).", "Together these used 35 vCPU-hours."]}}